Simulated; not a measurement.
{"formula": "Ti3VPt12", "space_group": "P4/mmm", "property": "Bader charges", "method": {"name": "r²SCAN, with Bader's analysis of the density", "program": "our DFT code", "known_error": "In our tests on over 100 crystals, our DFT code's and VASP's mean charges of an element differed by 0.01 e in the median, and by about 0.3 e at most, in perchlorates, where our DFT code's match a calculation with all the electrons."}, "notes": ["Sites are numbered by element in the order of the structure's list, and are given only where an element's atoms differ by 0.05 e or more.", "A Bader charge is not an oxidation state: in a salt it's usually smaller, and in an alloy it also counts how the atoms share the space.", "Our own script averages the atoms' charges, and gives any maximum of the density on a bond between two like atoms of a non-metal or metalloid to those atoms.", "Electrons between the atoms, as in an electride, count as an atom's unless the density has a maximum there.", "The values leave out spin–orbit coupling.", "The remaining notes are on the crystal's structure and ground state.", "r²SCAN can give a metal moments that are too large, or that the real one lacks, and can choose the wrong order."], "caution": "The crystal's structure or ground state is in some doubt; see the notes after the results.", "values": {"mean_charges_e": {"Ti": 1.7, "V": 1.4, "Pt": -0.54}, "charges_of_unlike_sites_e": {"Pt1": -0.56, "Pt2": -0.5, "Pt3": -0.55, "Pt4": -0.56, "Pt5": -0.53}, "mean_basin_volumes_Å3": {"Ti": 8.8, "V": 9.4, "Pt": 17.1}}, "structure": {"cell": {"a": 3.917, "c": 15.672}, "sites": [["Ti", "1a", 0, 0, 0], ["Ti", "2g", 0, 0, 0.2523], ["V", "1b", 0, 0, 0.5], ["Pt", "1c", 0.5, 0.5, 0], ["Pt", "1d", 0.5, 0.5, 0.5], ["Pt", "2h", 0.5, 0.5, 0.2494], ["Pt", "4i", 0, 0.5, 0.1246], ["Pt", "4i", 0, 0.5, 0.3739]], "relaxed_in": "r²SCAN", "starting_structure": "a calculated one from the Alexandria database"}, "ground_state": {"method": "r²SCAN", "program": "our DFT code", "energy_above_hull_meV_per_atom": 0, "magnetic_order": "ferromagnetic", "kind_of_order_is_decided_in_this_method": false}, "notes_on_the_results": {"notes": ["The remaining notes are on the crystal's structure and ground state.", "The magnetic order is undecided, since the lowest states are too close to rank with confidence."]}, "run_times": {"this_property": ["Our DFT code, r²SCAN single point with Bader charges (16 atoms, 1,152 k-points, spin-polarised): 2.1 min on 16 vCPUs (Intel Xeon)."]}}